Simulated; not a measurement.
{"formula": "KGdMo2O8", "space_group": "P-1", "property": "surface energy and band edges", "of": {"face": "(0 1 0)", "termination": "O (out of KO), with MoO at 1.54 Å, half a plane of O at 1.91 Å, O at 2.72 Å, GdO at 3.10 Å, K (out of KO) at 3.85 Å and O at 4.17 Å beneath it as cut"}, "method": {"name": "r²SCAN on a slab", "program": "dft"}, "notes": ["The cut isn't flat, but goes round some atoms.", "The cut breaks 10.9 K–O (2.64 to 3.01 Å) and 7.3 Gd–O (2.42 to 2.51 Å) bonds per nm², for the two new faces together.", "The slab is bare and stoichiometric. A learned potential (PET-OMat, with Tb for Gd) chose its cut and starting positions, from which r²SCAN relaxed it, with its middle held.", "The remaining notes are on the crystal's structure and ground state.", "In a wide-gap oxide of Ti, V, Nb, Ta, Mo or W, the gap in r²SCAN is typically 0 to 15% below the measured edge of absorption, by our tests.", "r²SCAN can choose the wrong magnetic order, or give one to a crystal that really has none."], "caution": "Some of these results are doubtful; see the notes after them.", "values": {"surface_energy_J_per_m2": null, "ionisation_energy_eV": null, "electron_affinity_eV": null}, "structure": {"cell": {"a": 5.286, "b": 6.914, "c": 10.677, "alpha": 93.98, "beta": 103, "gamma": 112.46}, "sites": [["K", "2i", 0.19, 0.3055, 0.0567], ["Gd", "2i", 0.3075, 0.1866, 0.4382], ["Mo", "2i", 0.0424, 0.4279, 0.6714], ["Mo", "2i", 0.4249, 0.0618, 0.7832], ["O", "2i", 0.0544, 0.3573, 0.306], ["O", "2i", 0.175, 0.0595, 0.6295], ["O", "2i", 0.2387, 0.4102, 0.8185], ["O", "2i", 0.2544, 1.0018, 0.9042], ["O", "2i", 0.2727, 0.8124, 0.4147], ["O", "2i", 0.2827, 0.4831, 0.5679], ["O", "2i", 0.2882, 0.6945, 0.1579], ["O", "2i", 0.4301, 0.1267, 0.2493]], "relaxed_in": "r²SCAN", "starting_structure": "a calculated one from the Materials Project", "slab": {"atoms": 72, "thickness_A": 18.9, "surface_cell": {"a": 5.29, "b": 10.68, "gamma": 77.0}}}, "ground_state": {"method": "r²SCAN", "program": "dft", "energy_above_hull_meV_per_atom": 0, "magnetic_order": "antiferromagnetic", "kind_of_order_is_decided_in_this_method": false}, "notes_on_the_results": {"notes": ["More than 3.5 Å below the face, neighbouring atoms move 0.5 Å against each other as the slab relaxes, so it may no longer be a piece of this crystal. So its figures are unreliable, and none is given as a value.", "The remaining notes are on the crystal's structure and ground state.", "The magnetic order is undecided, since the lowest states are too close to rank with confidence."], "on_the_method": {"known_error": "None applies, since it gives no value."}}, "run_times": {"this_property": ["The learned potential PET-OMat, first guess at the structure, which DFT may not use (24 atoms): 13 s on 4 vCPUs (AMD EPYC).", "The learned potential PET-OMat, screening and relaxations of candidate slabs, 4 runs: from 2.7 min (at most 96 atoms, 1 face) to 21 min (at most 96 atoms, 15 faces) on 16 vCPUs, summing to 31 min.", "r²SCAN relaxation in a fixed cell (24 atoms, 12 k-points, spin-polarised, cell with vacuum, 6 steps): 1.9 min on 4 vCPUs (Intel Xeon Platinum 8488C).", "r²SCAN relaxation in a fixed cell, 9 runs (spin-polarised, cell with vacuum): from 58 s (48 atoms, 8 k-points, 7 steps) to 3.1 min (72 atoms, 8 k-points, 8 steps) on 16 vCPUs, summing to 16 min.", "r²SCAN single point, 4 runs (24 atoms, spin-polarised): from 37 s (6 k-points, cell with vacuum) to 4.3 min (12 k-points, cell with vacuum) on 4 vCPUs, summing to 6.5 min.", "r²SCAN single point, 12 runs (spin-polarised): from 22 s (48 atoms, 6 k-points, cell with vacuum) to 2.6 min (72 atoms, 8 k-points, cell with vacuum) on 16 vCPUs, summing to 9.3 min.", "r²SCAN single point with band energies, 7 runs (spin-polarised): from 11 s (24 atoms, 18 k-points, bands at 1 k-point) to 2.7 min (72 atoms, 8 k-points, bands at 22 k-points, cell with vacuum) on 16 vCPUs, summing to 12 min.", "HSE06 single point with band energies (24 atoms, 18 k-points, bands at 1 k-point, spin-polarised): 30 s on 16 vCPUs (AMD EPYC).", "HSE06 single point, 3 runs (6 k-points, spin-polarised, cell with vacuum): from 37 s (24 atoms) to 5.9 min (48 atoms) on 16 vCPUs, summing to 9.4 min.", "Together these used 21 vCPU-hours.", "These runs were for 5 cuts of its faces together."]}}